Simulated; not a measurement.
{"material": "amorphous Ga₂₆Ge₂₅Se₄₉", "nominal_atomic_percent": {"Ga": 26.0, "Ge": 25.0, "Se": 49.0}, "how_its_cells_were_made": "A learned potential (a NEP) cooled 6 melts of about 100 atoms (starting temperature 1200 K) at 0.7 K/ps, under 0.3 GPa, and another, PET-MAD, annealed them. VASP, in r²SCAN+rVV10 without spin, then relaxed each glass's atoms and volume at 0 K. The melts were cooled under a load, which was chosen to bring six trial glasses near their measured densities. So fast a quench leaves more disorder than a real glass has, and the composition may really crystallise or unmix.", "cell": "Number 4 of 6. One cell's values scatter about the glass's.", "atoms_in_the_cell": {"Ga": 26, "Ge": 25, "Se": 49}, "structure": {"method": "A learned potential's quench, last relaxed in r²SCAN+rVV10 by our DFT code.", "cubic_cell_side_angstrom": 13.651, "positions_angstrom": {"Ga": [[10.29, 1.84, 7.64], [5.55, 10.72, 6.24], [4.19, 6.96, 6.5], [8.24, 11.93, 12.88], [1.93, 11.83, 7.75], [1.56, 4.04, 9.63], [12.48, 3.86, 0.27], [4.03, 3.72, 4.26], [6.86, 6.33, 2.7], [7.14, 1.28, 12.93], [0.72, 8.37, 6.79], [12.49, 10.67, 2.48], [4.89, 9.43, 9.49], [13.37, 3.77, 6.43], [10.7, 12.6, 4.54], [7.73, 7.73, 7.72], [9.04, 5.08, 11.22], [6.62, 0.86, 3.07], [0.83, 1.18, 11.98], [3.21, 13.49, 4.41], [7.5, 1.0, 9.9], [4.07, 7.71, 13.01], [12.52, 7.21, 11.9], [13.51, 0.95, 3.14], [10.74, 1.11, 11.96], [1.5, 9.73, 10.64]], "Ge": [[1.51, 7.85, 9.09], [8.02, 6.92, 13.0], [2.16, 6.1, 2.91], [7.32, 8.35, 1.33], [13.55, 1.42, 5.55], [4.25, 10.78, 0.63], [6.77, 10.77, 0.88], [0.46, 6.03, 10.43], [10.55, 4.28, 4.01], [9.88, 8.43, 6.8], [9.58, 8.37, 2.29], [12.11, 11.4, 10.72], [1.7, 11.66, 0.71], [7.26, 4.48, 6.38], [12.09, 7.27, 6.7], [8.63, 11.17, 9.34], [6.65, 12.07, 2.96], [3.99, 4.46, 12.6], [10.32, 6.02, 2.13], [9.62, 9.3, 4.52], [12.15, 6.06, 8.85], [8.13, 2.16, 6.48], [3.53, 1.29, 10.03], [3.33, 2.48, 0.66], [8.52, 11.47, 4.44]], "Se": [[5.77, 6.27, 12.09], [4.12, 8.57, 1.56], [0.97, 3.25, 13.13], [3.82, 9.82, 11.73], [11.81, 10.27, 4.75], [12.56, 5.62, 4.94], [7.14, 2.94, 11.26], [2.43, 7.61, 5.08], [3.92, 3.81, 10.19], [8.35, 5.03, 1.0], [4.4, 11.44, 8.23], [11.12, 3.43, 11.98], [4.49, 11.37, 4.09], [12.32, 6.27, 0.64], [7.52, 5.48, 8.51], [9.89, 0.46, 9.7], [1.01, 10.65, 6.04], [3.89, 7.27, 8.93], [8.27, 5.89, 4.74], [4.68, 5.22, 2.48], [7.58, 11.85, 6.57], [3.18, 0.63, 12.5], [12.64, 13.35, 12.55], [6.03, 2.16, 1.16], [11.82, 13.04, 2.41], [2.05, 0.46, 6.49], [10.64, 10.3, 8.1], [1.1, 10.02, 2.33], [2.28, 6.2, 12.82], [6.38, 1.23, 7.82], [11.73, 0.09, 6.53], [4.81, 4.57, 6.43], [9.71, 10.59, 11.59], [1.68, 4.69, 7.32], [11.83, 3.57, 8.34], [6.11, 8.35, 5.9], [0.97, 1.67, 9.62], [10.64, 7.19, 10.34], [1.28, 12.05, 10.0], [4.95, 1.5, 4.69], [7.22, 8.99, 9.77], [13.31, 9.6, 12.23], [6.47, 13.02, 11.47], [8.65, 1.58, 4.21], [1.76, 3.75, 3.71], [12.06, 2.82, 2.36], [2.03, 0.18, 2.31], [9.24, 0.38, 0.11], [10.86, 9.82, 0.96]]}}, "density": {"method": "The volume that VASP's r²SCAN+rVV10 gave after the learned potential's quench.", "known_error": "It was about 4% under the measured density in 32 chalcogenide glasses and films.", "g_per_cm3": 4.9}, "thermal_conductivity": {"method": "Calculated by the harmonic theory of Allen and Feldman, in r²SCAN+rVV10 without spin, by our plane-wave PAW DFT code. That relaxed the cell's atoms again at its volume, to 0.003 eV/Å, and found its force constants by perturbation theory, at 420 eV and Γ. They were interpolated to 4×4×4 wavevectors, with the long-ranged forces of the Born charges. A mode's diffusivity sums its couplings to the others by the heat flux, and we gave that sum's delta function a Gaussian's standard deviation of 0.47 meV, which is four spacings of the lower half of the modes. The modes have Bose–Einstein statistics, and the structure is frozen at every temperature. Anharmonicity, the long free paths of sound waves, any electrons' heat and a film's interfaces are left out.", "known_error": "It usually reads low, and it failed its check on changes. For about 35 chalcogenide glasses and films at room temperature, it gave a median of about 0.75 of the measured value, and 0.6 to 1.15 for eight in ten. Most bulk selenides read about 0.7, as did Ge₂Sb₂Te₅, the best-measured film, while one laboratory's films and two Te-rich glasses mostly read high. It followed the changes among bulk Ge–Ga–Se glasses, but among like tellurides it did worse than assuming none. Other temperatures are unchecked, and many such glasses soften or crystallise below 600 K.", "at_300_k_w_per_m_k": 0.243, "along_x_y_and_z_at_300_k_w_per_m_k": [0.26, 0.251, 0.217], "by_temperature_w_per_m_k": {"100 K": 0.207, "150 K": 0.227, "200 K": 0.236, "250 K": 0.24, "300 K": 0.243, "400 K": 0.245, "500 K": 0.246, "600 K": 0.247}}, "dielectric_response": {"method": "Perturbation theory in r²SCAN+rVV10 by our DFT code, on one shifted k-point, with the ions' part from the harmonic modes at Γ. One soft mode can dominate that part in a cell.", "known_error": "These weren't checked against measurements, and defect levels in a quenched cell's gap can inflate them. In 99 chalcogenide cells the electronic constant was a median 6% above that of a method in VASP, and the static one 9%. In this cell, the program warned that the k-points may be too few for this response.", "electronic_dielectric_constant": 9.93, "static_dielectric_constant": 15.8, "mean_born_charges_e": {"Ga": 2.48, "Ge": 1.42, "Se": -2.04}}, "run_times": ["r²SCAN+rVV10 relaxation, perturbation theory with a field and Allen–Feldman sums in our DFT code (100 atoms): 3,176 s on 16 vCPUs (AMD EPYC)."]}